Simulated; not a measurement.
{"formula": "Ba2Ir3InSn4", "space_group": "P-4m2", "property": "plasma frequency and Fermi velocity", "method": {"name": "r²SCAN", "program": "The DFT code and BoltzTraP2 26.3.1", "known_error": "In our tests on 28 metals, its plasma frequencies missed the measured ones by 13% in the median and were mostly too high, most of all in the magnets Fe and FeSn, at 1.7 and 2.6 times the measured."}, "notes": ["BoltzTraP2 interpolated the bands from 92 irreducible k-points. The sums over the Fermi surface are at 300 K, without spin–orbit coupling. The plasma frequency is Drude's, unscreened. All electrons are taken to have one mean free path λ, which isn't calculated. Correlations that make electrons heavier are left out."], "values": {"plasma_frequency_eV": 3.67, "rms_fermi_velocity_1e5_m_per_s": 4.31, "resistivity_times_mean_free_path_1e-16_ohm_m2": 16.9, "lowest_plasma_frequency_eV": 2.15, "highest_plasma_frequency_eV": 4.23, "resistivity_times_mean_free_path_along_best_axis_1e-16_ohm_m2": 13.1, "resistivity_times_mean_free_path_along_worst_axis_1e-16_ohm_m2": 40.5}, "structure": {"cell": {"a": 4.689, "c": 11.197}, "sites": [["Ba", "2g", 0, 0.5, 0.2546], ["Ir", "1a", 0, 0, 0], ["Ir", "2g", 0, 0.5, 0.6188], ["In", "1b", 0.5, 0.5, 0], ["Sn", "1c", 0.5, 0.5, 0.5], ["Sn", "1d", 0, 0, 0.5], ["Sn", "2g", 0, 0.5, 0.8569]], "relaxed_in": "r²SCAN", "starting_structure": "a calculated one from the Alexandria database"}, "ground_state": {"method": "r²SCAN", "program": "dft", "energy_above_hull_meV_per_atom": 103, "magnetic_order": "none"}, "notes_on_the_results": {"notes": ["The plasma frequency is 4.23 eV in the ab plane and 2.15 along c, with a root mean square of 3.67. On their own k-mesh, these sums have 0.68 states per eV and atom at the Fermi level.", "The resistivity times λ is 13.1 × 10⁻¹⁶ Ω m² in the ab plane and 40.5 along c, with a harmonic mean of 16.9."]}, "run_times": {"this_property": ["r²SCAN single point with band energies (10 atoms, 196 k-points, bands at 40 k-points): 41 s on 4 vCPUs (Intel Xeon).", "r²SCAN single point with band energies, 2 runs (10 atoms, 196 k-points): 24 s (bands at 92 k-points) and 38 s (bands at 320 k-points) on 16 vCPUs.", "BoltzTraP2, band interpolation and Boltzmann transport, 2 runs (10 atoms, 8 bands): 3 s (40 irreducible k-points) and 5 s (92 irreducible k-points) on 4 vCPUs (AMD EPYC).", "Together these used 20 vCPU-minutes."]}}